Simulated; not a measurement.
{"formula": "InAl7N8", "space_group": "Cm", "property": "a dopant's or impurity's charge states, levels and formation energy", "of": {"defect": "La on Al's site", "site": ["Al", "2a", 0.0872, 0, 0.6678]}, "series": ["Guests on Al's site in InAl7N8 (Cm)", "La on Al's site in different crystals"], "results": {"r²SCAN": {"method": {"name": "r²SCAN supercell at one k-point, searched from several starting structures in PBEsol, corrected for its size, and set against HSE06's band edges, with the energies of the states that are stable or nearly so from a larger supercell of 128 atoms", "program": "VASP 6.6.1 for the supercells and the alignment of the band edges, and our DFT code for the host's permittivities, gap in HSE06 and competing phases, with our own scripts for the search, the relaxations and the size correction", "known_error": "As it's run here, against 16 measured levels of s and p elements on a site (12 in Si or Ge), this method was 0.09 eV off on average, or 7% of the gap (34% at worst), where guessing mid-gap is 31% off. That passed our mark. It gave no value for 2 more. The tests of the method as it's run here weren't blind: the calculation, and our rules for which values count, were refined after results on those cases had been seen, though nothing was fitted to them. Formation energies were checked only for 8 interstitial 3d metals in Si, and were 0.43 eV (16%) from measured ones on average, and mostly too low.", "formation_energies": "They are VASP's, all raised by 0.02 eV, which is our DFT code's difference from it on single points at a charge of 0, each with its own elements. That is because VASP's PAW files here are lighter."}, "values": {"host_band_gap_in_HSE06_eV": 4.53, "stable_charges": [1, 0], "transition_levels": [{"charges": "+1/0", "above_valence_band_eV": 0.66, "below_conduction_band_eV": 3.87}], "formation_energy_with_fermi_level_at_valence_band_top_eV": {"+2": 2.27, "+1": 1.62, "0": 2.28, "-1": 7.5}, "formation_energy_with_fermi_level_in_mid_gap_eV": 2.28, "growth_for_these_energies": {"chemical_potentials_from_elements_at_0_K_eV": {"La": -2.89, "Al": -3.06}, "in_equilibrium_with": ["the phases into which the crystal would decompose, in its place", "elemental In", "solid InN from the Materials Project", "solid La₂AlN₃ (structure by analogy)", "solid AlN from the Materials Project"]}, "unpaired_electrons": {"+1": 1, "0": 0}, "capture_of_a_carrier": {"charge_before": 1, "captures": "electron", "zero_phonon_line_eV": 3.87, "relaxation_energy_eV": 0.42, "mean_phonon_energy_meV": 63, "huang_rhys_factor": 6.6, "classical_barrier_to_nonradiative_capture_eV": 7.16, "emission_peak_if_radiative_eV": 3.45, "emission_width_at_300_K_eV": 0.42}, "further_charges_may_be_stable": true}, "bader_charges": {"method": "Bader's partition of r²SCAN's density in our DFT code, on VASP's structures and spins, in units of e. They are usually much smaller than formal charges.", "by_the_cell's_charge": {"+1": {"guest": 1.84, "atom_that_it_replaces": 2.49, "nearest_neighbours": [{"element": "N", "count": 4, "mean_charge": -2.14, "in_the_perfect_crystal": -2.44}]}, "0": {"guest": 1.81, "atom_that_it_replaces": 2.49, "nearest_neighbours": [{"element": "N", "count": 4, "mean_charge": -2.28, "in_the_perfect_crystal": -2.44}]}}}, "second_code": {"method": "Our DFT code repeated the stable states in r²SCAN as single points on VASP's structures and spins, with its own PAW files and its own energies of the elements. It then searched each for a lower electronic state, with the spin free and the atoms held. The structures, the band edges, any change in a larger supercell and any hydrogen-like estimate are taken from the first calculation, so those aren't checked.", "levels_above_valence_band": {"(+1/0)": {"VASP_eV": 0.66, "dft_eV": 0.66, "difference_as_percent_of_the_gap": 0.0}}, "formation_energy_from_the_elements_in_mid_gap": {"VASP_eV": 2.43, "dft_eV": 2.45, "difference_as_percent": 0.9}, "search_by_charge": {"+1": "It found no state more than 0.05 eV lower.", "0": "It found no state more than 0.05 eV lower."}}}, "HSE06": {"method": {"name": "HSE06 supercell at one k-point, with the atoms relaxed from where r²SCAN left them after a search in PBEsol, and corrected for its size, with r²SCAN's changes of energy in a larger supercell of 128 atoms", "program": "Our DFT code, after the semilocal runs in VASP 6.6.1, with our own scripts for the search, the relaxations and the size correction", "known_error": "As it's run here, against 18 measured levels of s and p elements on a site (13 in Si or Ge), this method was 0.08 eV off on average, or 9% of the gap (36% at worst), and mostly too high, where guessing mid-gap is 32% off. That passed our mark. The tests of the method as it's run here weren't blind: the calculation, and our rules for which values count, were refined after results on those cases had been seen, though nothing was fitted to them."}, "values": {"host_band_gap_eV": 4.54, "stable_charges": [1, 0], "transition_levels": [{"charges": "+1/0", "above_valence_band_eV": 0.36, "below_conduction_band_eV": 4.18}], "capture_of_a_carrier": {"charge_before": 1, "captures": "electron", "zero_phonon_line_eV": 4.18, "relaxation_energy_eV": 0.66, "mean_phonon_energy_meV": 66, "huang_rhys_factor": 9.9, "classical_barrier_to_nonradiative_capture_eV": 4.73, "emission_peak_if_radiative_eV": 3.52, "emission_width_at_300_K_eV": 0.53}}}, "DD-RSH-CAM": {"method": {"name": "DD-RSH-CAM supercell at one k-point, with the atoms relaxed from where r²SCAN left them after a search in PBEsol, and corrected for its size, with r²SCAN's changes of energy in a larger supercell of 128 atoms", "program": "Our DFT code, after the semilocal runs in VASP 6.6.1, with our own scripts for the search, the relaxations and the size correction", "known_error": "As it's run here, against 16 measured levels of s and p elements on a site (13 in Si or Ge), this method was 0.10 eV off on average, or 10% of the gap (42% at worst), and mostly too high, where guessing mid-gap is 31% off. That passed our mark. It gave no value for 2 more. The tests of the method as it's run here weren't blind: the calculation, and our rules for which values count, were refined after results on those cases had been seen, though nothing was fitted to them."}, "values": {"host_band_gap_eV": 5.22, "stable_charges": [2, 1, 0], "transition_levels": [{"charges": "+2/+1", "above_valence_band_eV": 0.25, "below_conduction_band_eV": 4.97}, {"charges": "+1/0", "above_valence_band_eV": 0.92, "below_conduction_band_eV": 4.29}], "capture_of_a_carrier": {"charge_before": 1, "captures": "electron", "zero_phonon_line_eV": 4.29, "relaxation_energy_eV": 0.75, "mean_phonon_energy_meV": 66, "huang_rhys_factor": 11.3, "classical_barrier_to_nonradiative_capture_eV": 4.17, "emission_peak_if_radiative_eV": 3.54, "emission_width_at_300_K_eV": 0.57}}}}, "agreement": "The functionals r²SCAN, HSE06 and DD-RSH-CAM agree that this defect can turn positive (a donor level), but not on its charges: in r²SCAN and HSE06 it is stable at a charge of +1 and 0; in DD-RSH-CAM at +2, +1 and 0. A level counts here however deep it is, and needn't dope the crystal. Further charges may be stable in r²SCAN. The one level that can be compared is (+1/0): r²SCAN, HSE06 and DD-RSH-CAM put it 15%, 8% and 18% of the way up their gaps, and differ by 10% of the gap. These results aren't independent: the hybrids start from r²SCAN's structures and spins, or from each other's, and try no other charge, and r²SCAN takes HSE06's band edges. At a charge of +2 their spins differ, with a net moment of 2 μB in r²SCAN, 0 μB in HSE06 and 0 μB in DD-RSH-CAM.", "formation_energy_from_the_elements_in_mid_gap": {"about": "The guest comes from its element at 0 K, and any atom that it replaces returns to its own, so no compound limits their chemical potentials. The Fermi level is in the middle of HSE06's gap, and each method has its own lowest charge there. The elements have r²SCAN's structures and magnetic orders in each method, but for weak moments and moves worth under 0.05 eV, and any change that r²SCAN found in a larger supercell is added in each. Unless it's noted otherwise, the r²SCAN and rev-vdW-DF2 values are VASP's, shifted by our DFT code's difference from it on single points in r²SCAN. The HSE06 value comes from the same code and supercells as its levels, with no dispersion forces. The rev-vdW-DF2 value comes from single points in VASP on r²SCAN's structures and spins, at each charge within 0.5 eV of the lowest in r²SCAN. HSE06's and rev-vdW-DF2's formation energies haven't been checked against measurements. HSE06's value rests on elemental La, and a hybrid is poorly suited to a metal with partly filled d bands.", "r²SCAN": {"program": "VASP, shifted towards our DFT code", "charge": 0, "energy_eV": 2.45}, "HSE06": {"program": "our DFT code", "charge": 0, "energy_eV": 2.37, "by_charge_with_fermi_level_at_valence_band_top_eV": {"+1": 2.01, "0": 2.37}}, "rev-vdW-DF2": {"program": "VASP, shifted towards our DFT code", "charge": 0, "energy_eV": 2.58}, "agreement": {"on_the_sign": "they agree", "spread_eV": 0.21, "spread_as_percent_of_the_mean_size": 9}}, "explaining_quantities": {"about": "These are for the first supercell, and the charges that came out stable, except those whose energy is only an estimate. Each functional relaxes from the last one's structure, and stops once it's predicted to gain under 8 meV more (16 in r²SCAN, after its first step), so distances may be a few hundredths of an Å off its own minimum, or still the last one's. One k-point can split bonds that should be equal, by as much as 6% for a soft centre in a narrow gap, and so a splitting of that size doesn't show a real distortion. A guest's move off its site may be false too. Orbitals are Kohn–Sham ones at the supercell's one k-point, which misses the band edges, and count from that functional's own valence-band top with no correction for the cell's charge, so they aren't transition levels. The nearest atoms needn't all be bonded.", "host_band_edges_on_r²SCAN's_structure_with_the_mean_potentials_aligned": {"r²SCAN": {"valence_band_top_eV": 0.0, "conduction_band_bottom_eV": 3.81}, "HSE06": {"valence_band_top_eV": -0.63, "conduction_band_bottom_eV": 3.9}}, "host_static_permittivity_in_r²SCAN_principal_values": [8.3, 8.3, 9.5], "r²SCAN": {"moments_and_shares": "within VASP's atomic spheres", "nearest_atoms_of_the_replaced_atom_Å": {"N": [1.89, 1.92, 1.92, 1.92]}, "by_charge": {"+1": {"nearest_atoms_Å": {"N": [2.28, 2.28, 2.31, 2.33]}, "guest_off_its_site_Å": 0.17, "largest_move_of_a_host_atom_Å": 0.5, "the_cell's_moment_μB": 1, "moment_on_the_guest_μB": 0.06, "highest_filled_orbital": {"eV": -0.14, "percent_on_the_guest": 7}, "lowest_empty_orbital": {"eV": 0.28, "percent_on_the_guest": 14}}, "0": {"nearest_atoms_Å": {"N": [2.29, 2.31, 2.31, 2.35]}, "guest_off_its_site_Å": 0.05, "largest_move_of_a_host_atom_Å": 0.44, "the_cell's_moment_μB": 0, "highest_filled_orbital": {"eV": 0.12, "percent_on_the_guest": 11}, "lowest_empty_orbital": {"eV": 4.54, "percent_on_the_guest": 24}}}}, "HSE06": {"moments_and_shares": "Hirshfeld's and Voronoi's, in our DFT code", "nearest_atoms_of_the_replaced_atom_Å": {"N": [1.89, 1.92, 1.92, 1.92]}, "by_charge": {"+1": {"nearest_atoms_Å": {"N": [2.27, 2.27, 2.33, 2.34]}, "guest_off_its_site_Å": 0.11, "largest_move_of_a_host_atom_Å": 0.56, "the_cell's_moment_μB": 1, "moment_on_the_guest_μB": 0.08, "highest_filled_orbital": {"eV": -0.15, "percent_on_the_guest": 4}, "lowest_empty_orbital": {"eV": 1.24, "percent_on_the_guest": 9}}, "0": {"nearest_atoms_Å": {"N": [2.27, 2.3, 2.3, 2.34]}, "guest_off_its_site_Å": 0.05, "largest_move_of_a_host_atom_Å": 0.43, "the_cell's_moment_μB": 0, "highest_filled_orbital": {"eV": 0.09, "percent_on_the_guest": 6}, "lowest_empty_orbital": {"eV": 5.38, "percent_on_the_guest": 6}}}}, "DD-RSH-CAM": {"moments_and_shares": "Hirshfeld's and Voronoi's, in our DFT code", "nearest_atoms_of_the_replaced_atom_Å": {"N": [1.89, 1.92, 1.92, 1.92]}, "by_charge": {"+2": {"nearest_atoms_Å": {"N": [2.23, 2.25, 2.32, 2.36]}, "guest_off_its_site_Å": 0.14, "largest_move_of_a_host_atom_Å": 0.53, "the_cell's_moment_μB": 0, "highest_filled_orbital": {"eV": -0.25, "percent_on_the_guest": 1}, "lowest_empty_orbital": {"eV": 2.2, "percent_on_the_guest": 10}}, "+1": {"nearest_atoms_Å": {"N": [2.28, 2.28, 2.33, 2.36]}, "guest_off_its_site_Å": 0.11, "largest_move_of_a_host_atom_Å": 0.57, "the_cell's_moment_μB": 1, "moment_on_the_guest_μB": 0.09, "highest_filled_orbital": {"eV": -0.17, "percent_on_the_guest": 3}, "lowest_empty_orbital": {"eV": 2.44, "percent_on_the_guest": 11}}, "0": {"nearest_atoms_Å": {"N": [2.27, 2.3, 2.3, 2.34]}, "guest_off_its_site_Å": 0.05, "largest_move_of_a_host_atom_Å": 0.43, "the_cell's_moment_μB": 0, "highest_filled_orbital": {"eV": 0.07, "percent_on_the_guest": 6}, "lowest_empty_orbital": {"eV": 6.17, "percent_on_the_guest": 4}}}}}, "structure": {"host": {"relaxed_in": "r²SCAN", "relaxed_by": "our DFT code", "cell": {"a": 10.17, "b": 6.315, "c": 7.464, "beta": 132.77}, "sites": [["In", "2a", 0, 0, 0], ["Al", "2a", 0.0872, 0, 0.6678], ["Al", "2a", 0.5008, 0, 0.0076], ["Al", "2a", 0.5767, 0, 0.6676], ["Al", "4b", 0.2497, 0.2528, 0.5039], ["Al", "4b", 0.3373, 0.2498, 0.1753], ["N", "2a", 0.2086, 0, 0.0022], ["N", "2a", 0.277, 0, 0.6695], ["N", "2a", 0.6919, 0, 0.0059], ["N", "2a", 0.7506, 0, 0.6437], ["N", "4b", 0.0273, 0.2674, 0.1858], ["N", "4b", 0.439, 0.2528, 0.5054]], "starting_structure": "an ordered model of a disordered alloy, made by putting other elements into a structure from the Materials Project or the Crystallography Open Database and relaxing it with the learned potential PET-OMat"}, "defect_in_r²SCAN": {"supercell_vectors_Å": [[-5.07, 6.315, 5.478], [5.07, 6.315, -5.478], [-5.1, 6.315, -5.481]], "the_16_nearest_atoms_from_the_guest_by_charge_Å": {"+1": [["N", -0.57, -0.17, 2.2], ["N", -0.9, 1.79, -1.09], ["N", -0.8, -1.94, -0.97], ["N", 2.32, -0.18, 0.1], ["Al", 2.6, 1.48, -0.87], ["Al", -0.14, 3.13, 0.03], ["Al", -0.08, 1.51, -2.77], ["Al", -0.07, -1.8, -2.69], ["N", -3.25, -0.14, -0.11], ["Al", -2.75, 1.49, -0.91], ["Al", 2.58, -1.81, -0.87], ["Al", -0.05, 1.44, 2.94], ["In", -2.67, -0.17, 1.9], ["Al", 2.6, -0.17, 1.99], ["Al", -2.66, -1.77, -0.89], ["Al", -0.14, -3.37, 0.03]], "0": [["N", -0.6, 0.0, 2.22], ["N", -0.85, -1.88, -1.05], ["N", -0.85, 1.88, -1.05], ["N", 2.35, 0.0, 0.08], ["Al", 2.6, -1.63, -0.87], ["Al", 2.6, 1.63, -0.87], ["Al", -0.07, -1.66, -2.72], ["Al", -0.08, 1.67, -2.73], ["Al", -0.14, -3.23, 0.01], ["Al", -0.14, 3.23, 0.01], ["Al", 2.6, 0.0, 1.96], ["N", -3.26, 0.0, -0.12], ["In", -2.67, 0.0, 1.9], ["Al", -2.69, -1.63, -0.91], ["Al", -2.69, 1.64, -0.91], ["Al", -0.05, -1.6, 2.92]]}}}, "notes": {"on all the methods": ["Charges from +2 to −2 were calculated, in a supercell of 64 atoms whose images lie 9.8 Å apart. There, at one mean-value k-point, away from Γ, VASP relaxed 111 defect structures with PBEsol, and then, with r²SCAN, the best at each charge that the defect held. A relaxation stops, often at its first step in the second functional, once it is predicted to gain under 4 meV more in the first or 8 meV in the second (16 after its first step), and that gain is counted. One that runs out of steps may have up to 50 meV left. The size correction (after Kumagai and Oba) uses a static permittivity of 8.3 to 9.5 by axis. Of the structures in PBEsol, 8 began from random distortions on the reported site, at charges of +1 and 0. Where PBEsol left other forms near the best there, the lowest few were relaxed in r²SCAN too. That stage found no clearly lower state that is counted. Afterwards the best structure on the reported site was relaxed again in r²SCAN with another net moment: 2 μB at +2. Such starting structures were picked by the spins that a hybrid or a second code had found in a first pass, by close d orbitals, or by the next charge's new spin. That gave a lower state, in the first supercell by 0.69 eV at +2 (from 0 to 2 μB). Each of three sites of Al had its own search through the charges. The numbers here are for the site Al1, on which the defect costs least in r²SCAN, to within 0.1 eV, in mid-gap. Of the five sites that Al has, only three were calculated.", "The levels on the other sites are only for information, and are from r²SCAN's energies in the first supercell, counted from HSE06's valence-band top. On Al5 it costs 0.13 eV more in mid-gap, and has (+1/0) at 0.74 eV. On Al4 it costs 0.67 eV more in mid-gap, and has (+1/0) at 0.79 eV.", "An electron that might trap itself beside it wasn't sought.", "Only the nearest neighbours are listed, so longer bonds may be left out.", "An element's sites are numbered in the order in which the structure lists them.", "Every value leaves out spin–orbit coupling, which in r²SCAN hardly changes the host's gap.", "The host was relaxed with its symmetry kept. On a coarser k-mesh that both codes took, VASP's gap with the supercell's PAW files differs from our DFT code's in HSE06 by −0.011 eV (−0.2%), and in DD-RSH-CAM by −0.041 eV (−0.8%). The conduction-band bottom is set by our DFT code's gap, so depths below it from VASP's cells would change by as much against VASP's own.", "DD-RSH-CAM's share of exact exchange comes from the electronic permittivity in r²SCAN, and wasn't made self-consistent. Fitted to the screening in the random-phase approximation on r²SCAN's bands, its inverse range is 1.43 Å⁻¹.", "The search can still miss a lower structure. In 91 settled defects of a random sample, twelve further random starting structures at each charge that they held lowered the least energy at some Fermi level by over 0.1 eV in 11, in r²SCAN's first supercell. The median of those falls was 0.4 eV (17% of the gap), and the largest 1.9 eV. Counting unstable charges too, 27 of 424 states fell by over 0.1 eV. This record's values include no such further random structures.", "To scale any error here, 0.1 eV is 2.2% of this crystal's gap in HSE06. The tests and other runs of ours that the methods' notes cite mostly used earlier builds of the programs."], "on r²SCAN": ["At a charge of +2, HSE06's search found another spin lower, by up to 0.44 eV. That may not have been run or counted in r²SCAN, so its energy there may be too high, and a level wrong or missing.", "Aligned by the mean electrostatic potential, HSE06's valence-band top lies 0.63 eV below r²SCAN's, and its conduction-band bottom 0.09 eV above r²SCAN's, whose gap is 3.81 eV with the supercell's settings. Unless it is said below, a deep level stays put while those edges move, so its depth changes by that edge's shift.", "With r²SCAN, VASP also relaxed the states that are stable or nearly so in a larger supercell, of 128 atoms whose images lie 12.0 Å apart, and corrected them likewise. That changed their energies by +0.04 eV at +1, +0.03 eV at +1 with the hole trapped and +0.09 eV at 0. The results include those changes, while the structures and the relaxation that follows a capture are the first cell's. Any other charge takes the change of the nearest one that was repeated without a trapped carrier. Counting from the valence-band top, the first cell alone gave (+1/0) at 0.61 eV.", "At a charge of 0, it has 4 N at 2.29 to 2.35 Å, where Al had 4 N at 1.89 to 1.92 Å. At a charge of +1, with one unpaired electron and 59% of the atoms' spin on three N, it has 4 N at 2.28 to 2.33 Å, where Al had 4 N at 1.89 to 1.92 Å.", "By these energies the crystal can't form from N₂ at 1000 K and 1 bar (−1.03 eV for N), so, of the growths that its competing phases allow, the one that needs the least of that gas is taken, whether or not it is the best. These energies put the crystal 45 meV per atom above its competing phases of other formulas, so it is taken as level with them, which narrows the chemical potentials' range or fixes them.", "At a charge of +1 the defect can capture an electron from the conduction-band bottom, which frees 3.87 eV. The atoms then move, by 2.0 amu^½ Å in mass-weighted distance, and give 0.42 eV to phonons, so the emission peaks at 3.45 eV. Of that relaxation, 0.20 eV is the correction for the cell's size, mostly for the ions' polarisation beyond it. The motion and its forces are only those within the cell. By the forces that set off that motion, the phonons' mean energy is 63 meV, and so the Huang–Rhys factor is 6.6. That makes the band 0.38 eV wide at half its height in the cold, and 0.42 eV at 300 K. The two states' parabolas cross 7.2 eV up, which is the classical barrier to capture without light. Any error in HSE06's gap passes into these energies. Stiff modes rule the phonons' mean energy, so the Huang–Rhys factor is a lower bound. In our tests of an earlier version of this method in GaN, emission peaks were 0.15 to 0.9 eV too low, or 4 to 26% of its gap.", "Where La has a partly filled d or f shell, its levels are less sure, since r²SCAN misplaces such a shell.", "With the Fermi level at the valence-band top, the formation energy is 13.02 eV at a charge of −2. By these runs that charge is never stable, and in a larger cell the defect may not keep it.", "The supercell's shape and volume were held, and the strain around this La reaches its images, so the formation energies may be too high or too low.", "At a charge of +2, where it isn't stable, the last carriers may be the band's own, which only so small a cell holds near the defect. HSE06 often makes so wide a gap too narrow, by a few tenths of an eV or, in the widest, by over 2 eV, so levels may lie further from one edge or both than is given, and one just inside the true gap may be missed. The edges' error also passes into the formation energies of charged states, and of those with a shallow or localised carrier.", "The chemical potentials rest on energies at 0 K in r²SCAN, by our DFT code, of the elements, the host and any competing phases, each relaxed within its symmetry and searched for lower magnetic states in small cells. Those phases were picked from lists of known and predicted crystals by earlier calculations and learned potentials' estimates, so one may have been missed. Unmeasured cells that seem to be only the host with a little of the guest weren't counted.", "The potentials depend on a compound of which our lists have no measured structure. If it isn't really so stable, the defect would usually cost less."], "on HSE06": ["Our DFT code then relaxed the perfect cell and seven of the defect's structures in HSE06, on the same lattice. The perfect cell's atoms moved by up to 0.01 Å, which gained 0.01 eV, and the defect's structures were given the same moves beforehand. The valence-band top and the gap of 4.54 eV are HSE06's by our DFT code for the crystal's own cell, whose atoms were relaxed likewise, but on a k-mesh and with its symmetry kept. That widened the gap by 0.01 eV.", "At each structure's end our DFT code searched for a lower electronic state, with the net spin free. The atoms were held in that search, so it can miss a state that is lower only once they have moved. At a charge of +2 the state that counts is that search's, with opposed moments and no net spin, and lies 0.44 eV below the state with no net spin from which the search began, which is part of its gain on relaxing.", "With r²SCAN, VASP also relaxed the states that are stable or nearly so in a larger supercell, of 128 atoms whose images lie 12.0 Å apart, and corrected them likewise. That changed their energies by +0.04 eV at +1 and +0.09 eV at 0. HSE06 wasn't run in that cell, and its energies at those charges are given the same changes. Any other charge takes the change of the nearest one that was repeated without a trapped carrier. Where its own hole is spread and not trapped, that state takes the change of the one without it.", "As the Fermi level rises through the gap, the defect's charge goes from +1 to 0. (+1/0) lies 0.36 eV above the valence-band top and 4.18 eV below the conduction-band bottom. No negative state was found to be stable in the gap.", "Counting from the valence-band top, the study from r²SCAN's energies, in HSE06's gap of 4.53 eV on r²SCAN's structure, has (+1/0) at 0.66 eV.", "At a charge of 0, it has 4 N at 2.27 to 2.34 Å, where Al had 4 N at 1.89 to 1.92 Å. At a charge of +1, with one unpaired electron and 60% of the atoms' spin on one N, it has 4 N at 2.27 to 2.34 Å, where Al had 4 N at 1.89 to 1.92 Å.", "The defect's own relaxation in HSE06 gained 0.48 eV at +2, 0.02 eV at +1, 0.02 eV at 0, 0.06 eV at −1 and 0.02 eV at −2.", "At a charge of +1 the defect can capture an electron from the conduction-band bottom, which frees 4.18 eV. The atoms then move, by 2.4 amu^½ Å in mass-weighted distance, and give 0.66 eV to phonons, so the emission peaks at 3.52 eV. Of that relaxation, 0.19 eV is the correction for the cell's size, mostly for the ions' polarisation beyond it. The motion and its forces are only those within the cell. By the forces that set off that motion, the phonons' mean energy is 66 meV, and so the Huang–Rhys factor is 9.9. That makes the band 0.49 eV wide at half its height in the cold, and 0.53 eV at 300 K. The two states' parabolas cross 4.7 eV up, which is the classical barrier to capture without light. Any error in HSE06's gap passes into these energies. Stiff modes rule the phonons' mean energy, so the Huang–Rhys factor is a lower bound. This hybrid's light, as it's calculated here, wasn't checked against measurement.", "Where La has a partly filled d or f shell, its levels are less sure, since its starting structures and spins come from semilocal functionals, and a hybrid too can misplace such a shell.", "HSE06 often makes so wide a gap too narrow, by a few tenths of an eV or, in the widest, by over 2 eV, so levels may lie further from one edge or both than is given, and one just inside the true gap may be missed.", "The search can miss holes that are trapped on separate anions, and the hybrid was given a further start for them only where its notes say so, on one choice of atoms. So a state with several holes may lie lower than any here, by some tenths of an eV or more, which would move or add levels on the valence band's side."], "on DD-RSH-CAM": ["Our DFT code then relaxed the perfect cell and seven of the defect's structures in DD-RSH-CAM, on the same lattice. The perfect cell's atoms moved by up to 0.01 Å, which gained 0.01 eV, and the defect's structures were given the same moves beforehand. The valence-band top and the gap of 5.22 eV are DD-RSH-CAM's by our DFT code for the crystal's own cell, whose atoms were relaxed likewise, but on a k-mesh and with its symmetry kept. That widened the gap by 0.01 eV. DD-RSH-CAM's share of exact exchange falls from 100% at short range to 22% at long range, which is the inverse of the crystal's electronic permittivity, and is half way between at 0.3 Å.", "The study in r²SCAN doesn't give +2 as a stable charge. In the hybrid, our test of the orbitals doesn't show the last carriers there to be the band's own. They may still lie largely on the host's atoms, so that charge is less sure.", "At each structure's end our DFT code searched for a lower electronic state, with the net spin free. The atoms were held in that search, so it can miss a state that is lower only once they have moved. At a charge of +2 the state that counts is that search's, with opposed moments and no net spin, and lies 0.93 eV below the state with no net spin from which the search began, which is part of its gain on relaxing.", "With r²SCAN, VASP also relaxed the states that are stable or nearly so in a larger supercell, of 128 atoms whose images lie 12.0 Å apart, and corrected them likewise. That changed their energies by +0.04 eV at +1 and +0.09 eV at 0. DD-RSH-CAM wasn't run in that cell, and its energies at those charges are given the same changes. Any other charge takes the change of the nearest one that was repeated without a trapped carrier. Where its own hole is spread and not trapped, that state takes the change of the one without it.", "As the Fermi level rises through the gap, the defect's charge goes from +2 to +1, then 0. (+2/+1) lies 0.25 eV above the valence-band top and 4.97 eV below the conduction-band bottom. (+1/0) lies 0.92 eV above the valence-band top and 4.29 eV below the conduction-band bottom. No negative state was found to be stable in the gap (though the crossing (0/−1) lies only 0.49 eV inside the conduction band).", "Counting from the valence-band top, the study from r²SCAN's energies, in HSE06's gap of 4.5 eV, has (+1/0) at 0.66 eV. That puts (+1/0) 3.87 eV below HSE06's conduction-band bottom.", "At a charge of 0, it has 4 N at 2.27 to 2.34 Å, where Al had 4 N at 1.89 to 1.92 Å. At a charge of +1, with one unpaired electron and 66% of the atoms' spin on one N, it has 4 N at 2.28 to 2.36 Å, where Al had 4 N at 1.89 to 1.92 Å. At a charge of +2, it has 4 N at 2.23 to 2.36 Å, where Al had 4 N at 1.89 to 1.92 Å.", "The defect's own relaxation in DD-RSH-CAM gained 0.98 eV at +2, 0.03 eV at +1, 0.02 eV at 0, 0.07 eV at −1 and 0.02 eV at −2.", "At a charge of +1 the defect can capture an electron from the conduction-band bottom, which frees 4.29 eV. The atoms then move, by 2.5 amu^½ Å in mass-weighted distance, and give 0.75 eV to phonons, so the emission peaks at 3.54 eV. Of that relaxation, 0.20 eV is the correction for the cell's size, mostly for the ions' polarisation beyond it. The motion and its forces are only those within the cell. By the forces that set off that motion, the phonons' mean energy is 66 meV, and so the Huang–Rhys factor is 11. That makes the band 0.53 eV wide at half its height in the cold, and 0.57 eV at 300 K. The two states' parabolas cross 4.2 eV up, which is the classical barrier to capture without light. Any error in DD-RSH-CAM's gap passes into these energies. Stiff modes rule the phonons' mean energy, so the Huang–Rhys factor is a lower bound. This hybrid's light, as it's calculated here, wasn't checked against measurement.", "Where La has a partly filled d or f shell, its levels are less sure, since its starting structures and spins come from semilocal functionals, and a hybrid too can misplace such a shell. That near the valence-band top, and at so high a charge, (+2/+1) may not lie in the gap at all, given the error of the correction for the cell's size.", "The search can miss holes that are trapped on separate anions, and the hybrid was given a further start for them only where its notes say so, on one choice of atoms. So a state with several holes may lie lower than any here, by some tenths of an eV or more, which would move or add levels on the valence band's side.", "This La has no valence electron left to give once the defect's charge is 0, so at +2 the further holes are on the host's atoms."]}, "run_times": ["HSE06 single point, with a search for lower states, in our DFT code, 2 runs (64 atoms): 89 to 146 s each on 8 vCPUs (AMD EPYC, Intel Xeon).", "HSE06 relaxation, with a search for lower states, in our DFT code, 8 runs (64 atoms): 68 to 1,344 s each on 8 vCPUs (AMD EPYC, Intel Xeon).", "HSE06 band edges of the host in our DFT code (16 atoms): 20 s on 16 vCPUs (AMD EPYC).", "HSE06 relaxation of the host's own cell in our DFT code (16 atoms): 82 s on 8 vCPUs (Intel Xeon).", "HSE06 band edges of the host in our DFT code (16 atoms): 69 s on 8 vCPUs (Intel Xeon).", "DD-RSH-CAM single point, with a search for lower states, in our DFT code, 2 runs (64 atoms): 114 to 201 s each on 8 vCPUs (AMD EPYC, Intel Xeon).", "DD-RSH-CAM relaxation, with a search for lower states, in our DFT code, 8 runs (64 atoms): 85 to 2,208 s each on 8 vCPUs (AMD EPYC, Intel Xeon).", "DD-RSH-CAM band edges of the host in our DFT code (16 atoms): 29 s on 16 vCPUs (AMD EPYC).", "DD-RSH-CAM relaxation of the host's own cell in our DFT code (16 atoms): 123 s on 8 vCPUs (Intel Xeon).", "DD-RSH-CAM band edges of the host in our DFT code (16 atoms): 55 s on 8 vCPUs (Intel Xeon).", "HSE06 single point of a reference in our DFT code, 2 runs (1 to 4 atoms): 12 to 67 s each on 8 vCPUs (AMD EPYC).", "r²SCAN single point, with a search for lower states, in our DFT code, 3 runs (64 atoms): 17 to 139 s each on 8 vCPUs (AMD EPYC, Intel Xeon).", "r²SCAN single point of a reference in our DFT code, 2 runs (1 to 4 atoms): 3 to 13 s each on 8 vCPUs (AMD EPYC, Intel Xeon)."]}